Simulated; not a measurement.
{"formula": "Mn3RhAs4", "space_group": "P2/m", "property": "plasma frequency and Fermi velocity", "method": {"name": "r²SCAN", "program": "The DFT code and BoltzTraP2 26.3.1", "known_error": "In our tests on 28 metals, its plasma frequencies missed the measured ones by 13% in the median and were mostly too high, most of all in the magnets Fe and FeSn, at 1.7 and 2.6 times the measured."}, "notes": ["BoltzTraP2 interpolated the bands from 2898 irreducible k-points. The sums over the Fermi surface are at 300 K, without spin–orbit coupling. The plasma frequency is Drude's, unscreened. All electrons are taken to have one mean free path λ, which isn't calculated. Correlations that make electrons heavier are left out.", "These are the figures of the magnetic order that is given, and can change much with that order.", "The remaining notes are on the crystal's structure and ground state.", "r²SCAN can give a metal moments that are too large, or that the real one lacks, and can choose the wrong order.", "r²SCAN's large moments on Mn made several metals' volumes over 5% too large in our tests."], "caution": "The crystal's structure or ground state is in some doubt; see the notes after the results.", "values": {"plasma_frequency_eV": 4.05, "rms_fermi_velocity_1e5_m_per_s": 5.78, "resistivity_times_mean_free_path_1e-16_ohm_m2": 19.2, "lowest_plasma_frequency_eV": 3.89, "highest_plasma_frequency_eV": 4.25, "resistivity_times_mean_free_path_along_best_axis_1e-16_ohm_m2": 17.1, "resistivity_times_mean_free_path_along_worst_axis_1e-16_ohm_m2": 20.8, "spin_polarisation_of_current_percent": 83}, "structure": {"cell": {"a": 5.609, "b": 3.793, "c": 6.5, "beta": 90.16}, "sites": [["Mn", "1a", 0, 0, 0], ["Mn", "1d", 0.5, 0, 0], ["Mn", "1f", 0, 0.5, 0.5], ["Rh", "1h", 0.5, 0.5, 0.5], ["As", "2m", 0.2648, 0, 0.3374], ["As", "2n", 0.257, 0.5, 0.8333]], "relaxed_in": "r²SCAN", "starting_structure": "a calculated one from the Open Quantum Materials Database"}, "ground_state": {"method": "r²SCAN", "program": "dft", "energy_above_hull_meV_per_atom": 47, "magnetic_order": "ferromagnetic"}, "notes_on_the_results": {"notes": ["The plasma frequency is 4.25 eV along b, 4.00 at 20° from the normal to the ab plane and 3.89 at 20° from a, with a root mean square of 4.05.", "The resistivity times λ is 17.1 × 10⁻¹⁶ Ω m² along b, 20.0 at 3° from [101] and 20.8 at 6° from [10−1], with a harmonic mean of 19.2.", "The mean plasma frequency is 3.88 eV for the majority spin and 1.18 eV for the minority spin, which add in squares. In these sums the two spins have 0.24 and 0.09 states per eV and atom, with root-mean-square velocities of 6.49 and 3.22 × 10⁵ m/s. With one relaxation time, the current's spin polarisation is 83%, in favour of the majority spin.", "The remaining notes are on the crystal's structure and ground state.", "The crystal's relaxation moved far from the starting structure.", "The crystal's relaxation began in space group Pm with 8 atoms in the primitive cell, and ended within 0.03 Å of the higher symmetry of space group P2/m."]}, "run_times": {"this_property": ["r²SCAN single point with band energies, 12 runs (8 atoms, 672 k-points, spin-polarised): from 45 s (bands at 145 k-points) to 64 s (bands at 579 k-points) on 16 vCPUs (AMD EPYC), summing to 11 min.", "BoltzTraP2, band interpolation and Boltzmann transport, 4 runs (8 atoms): from 8 s (10 bands, 145 irreducible k-points) to 46 s (11 bands, 2,898 irreducible k-points) on 4 vCPUs (AMD EPYC), summing to 79 s.", "Together these used 3.0 vCPU-hours."]}}